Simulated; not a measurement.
{"formula": "Zr4N5", "space_group": "C2/m", "property": "electron–phonon coupling and superconductivity", "method": {"name": "Harmonic phonons and their coupling to the electrons by linear response in r²SCAN, without spin–orbit coupling, and then the isotropic Eliashberg equations, with an assumed μ* of 0.13, the conventional value (arXiv:cond-mat/9604124), which we take at the phonons' root mean square energy", "program": "dft", "known_error": "In our tests on 39 superconductors it gave 0.3 to 5.5 times the measured transition temperature, and typically 1.3 times, on 20 its λ was typically 1.5 times the value inferred from experiment, and a few metals that hardly superconduct, or don't, got transitions of up to 12 K."}, "notes": ["The mesh of phonons stands for a supercell 11 Å wide. The electrons' smearing of 0.4 eV, with which the phonons were calculated, can hide a weak charge-density wave. For the sums over the Fermi surface, the phonons and their coupling were interpolated onto a much denser mesh.", "Our own script gets the gap at 0 K, which is Δ and not 2Δ, from the isotropic transition by Mitrović's fit, the coherence length from that gap, and the penetration depth from λ and the plasma energy, as means over directions for a crystal without defects."], "values": {"electron_phonon_coupling_lambda": 0.67, "lambda_by_the_element_that_moves": {"Zr": 0.33, "N": 0.33}, "three_lowest_branches_share_of_lambda_percent": 18, "most_strongly_coupled_share_of_the_zone_that_gives_half_of_lambda_percent": 31, "superconducting_temperature_K": 8.0, "superconducting_temperature_at_other_mu_star_K": {"0.10": 11, "0.16": 5.4}, "superconducting_temperature_anisotropic_K": 9.4, "superconducting_temperature_by_mcmillans_formula_K": 9.1, "superconducting_temperature_by_allen_and_dynes_formula_K": 9.4, "superconducting_gap_meV": 1.2, "gap_spread_percent": 72, "london_penetration_depth_nm": 92, "coherence_length_nm": 41, "sommerfeld_coefficient_with_phonon_enhancement_mJ_per_K2_per_mol_of_formula_units": 8.2, "states_of_both_spins_at_fermi_level_per_eV_per_atom": 0.23, "plasma_energy_eV": 2.8, "root_mean_square_fermi_speed_1e6_m_per_s": 0.41, "coupling_weighted_logarithmic_mean_phonon_energy_meV": 34, "coupling_weighted_root_mean_square_phonon_energy_meV": 44, "lambda_times_mean_square_phonon_energy_meV2": 1300, "phonon_energy_below_which_half_of_lambda_lies_meV": 40, "highest_phonon_energy_meV": 89}, "structure": {"cell": {"a": 10.78, "b": 3.224, "c": 8.121, "beta": 122.56}, "sites": [["Zr", "4i", 0.2327, 0, 0.3178], ["Zr", "4i", 0.4151, 0, 0.1161], ["N", "2a", 0, 0, 0], ["N", "4i", 0.1975, 0, 0.8112], ["N", "4i", 0.3757, 0, 0.6233]], "relaxed_in": "r²SCAN", "starting_structure": "a calculated one from the Open Quantum Materials Database"}, "ground_state": {"method": "r²SCAN", "program": "dft", "energy_above_hull_meV_per_atom": 0, "magnetic_order": "none"}, "notes_on_the_results": {"notes": ["The anisotropic transition temperature is from equations that let the gap vary over the Fermi surface, and follow the density of states away from the Fermi level. At a quarter of that temperature, the middle 90% of the states at the Fermi level have gaps of 0.71 to 1.68 meV, a spread of 72% of their mean.", "With an eighth of the points on the mesh for the Fermi surface, λ comes out within 1%, and the transition within 0.1 K. The full mesh's density of states is within 3% of the converged one. The phonons' own mesh wasn't refined. At q = (0, 0, 0.5), q = (0.5, 0.5, 0) and q = (1, 0, −0.5) in the reciprocal axes of the cell that is given, where a distortion would double the primitive cell, the phonons are merely interpolated, so an instability there could be missed."]}, "run_times": {"this_property": ["r²SCAN single point, 2 runs (9 atoms): 6 s (108 k-points) and 17 s (800 k-points) on 4 vCPUs (Intel Xeon).", "r²SCAN relaxation (9 atoms, 300 k-points, 4 steps): 17 s on 4 vCPUs (Intel Xeon Platinum 8488C).", "r²SCAN DFPT electron–phonon coupling with its ground state, Boltzmann resistivity and Eliashberg equations (9 atoms, 432 k-points, 16-point q-mesh, 8,192-point fine k- and q-mesh): 59 min on 60 vCPUs (AMD EPYC).", "Together these used 59 vCPU-hours."]}}